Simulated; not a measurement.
{"formula": "Sr2ScSbO6", "space_group": "P2_1/c", "property": "point defect", "of": {"defect": "interstitial H"}, "method": {"name": "r²SCAN supercell at one k-point, searched from several starting structures in PBEsol, corrected for its size, and set against HSE06's band edges", "program": "VASP 6.6.1, with our DFT code for the band edges and the permittivity, and pydefect 0.10.1 for the correction", "known_error": "Hydrogen's levels were 0.07 eV from measured ones on average in eight semiconductors, though in wide gaps it came out deep where a shallow state is also seen; formation energies were 0.5 eV off for Schottky and Frenkel pairs, nearly all in halides, and a like calculation of neutral oxygen vacancies was 0.8 eV off."}, "notes": ["Charges from +1 to −1 were calculated, in a supercell of 80 atoms whose images lie 11.4 Å apart. There, at one mean-value k-point, away from Γ, VASP relaxed eleven defect structures with PBEsol, and then, with r²SCAN, the best at each charge that the defect held. A relaxation stops, often at its first step in the second functional, once it is predicted to gain under 4 meV more in the first or 8 meV in the second, and that gain is counted. One that runs out of steps may have up to 50 meV left. The size correction (after Kumagai and Oba) uses a static permittivity of 18 to 21 by axis.", "Only its likeliest places were calculated, so a lower one may have been missed. Only the nearest neighbours are listed, so longer bonds may be left out. HSE06 often makes so wide a gap too narrow, by a few tenths of an eV or, in the widest, by over 2 eV, so levels may lie further from one edge or both than is given, and one just inside the true gap may be missed. The edges' error also passes into the formation energies of charged states, and of those with a shallow or localised carrier.", "The remaining notes are on the crystal's structure and ground state.", "The gap in r²SCAN is typically 20 to 30% too narrow, by our tests."], "values": {"host_band_gap_eV": 5.71, "stable_charges": [1, -1], "transition_levels": [{"charges": "+1/-1", "above_valence_band_eV": 4.28, "below_conduction_band_eV": 1.43}], "formation_energy_with_fermi_level_at_valence_band_top_eV": {"+1": -1.53, "0": 3.34, "-1": 7.02}, "formation_energy_with_fermi_level_in_mid_gap_eV": 1.32, "growth_for_these_energies": {"favours_the_defect": "most", "chemical_potentials_from_elements_at_0_K_eV": {"H": -0.71}, "in_equilibrium_with": ["H₂ gas at 1000 K and 1 bar"]}}, "structure": {"cell": {"a": 5.7, "b": 5.689, "c": 9.848, "beta": 125.3}, "sites": [["Sr", "4e", 0.254, 0.0167, 0.7503], ["Sc", "2a", 0, 0, 0], ["Sb", "2d", 0.5, 0, 0.5], ["O", "4e", 0.2001, 0.0074, 0.2568], ["O", "4e", 0.2641, 0.7212, 0.0296], ["O", "4e", 0.3098, 0.2333, 0.0297]], "relaxed_in": "r²SCAN", "starting_structure": "a calculated one from the Materials Project"}, "ground_state": {"method": "r²SCAN", "program": "our DFT code", "energy_above_hull_meV_per_atom": 0, "magnetic_order": "none"}, "notes_on_the_results": {"notes": ["Aligned by the mean electrostatic potential, HSE06's valence-band top lies 0.79 eV below r²SCAN's, and its conduction-band bottom 0.44 eV above r²SCAN's, whose gap is 4.47 eV with the supercell's settings. These values leave out spin–orbit coupling, which hardly changes the ground state's gap. Unless it is said below, a deep level stays put while those edges move, so its depth changes by that edge's shift.", "The level (+1/−1) takes more than one electron at once (negative U), and there the charge 0 lies 0.59 eV higher.", "At a charge of +1, it has 1 O at 1.00 Å. At a charge of −1, it has 1 Sc at 1.87 Å, 2 O at 2.17 to 2.20 Å and 2 Sr at 2.26 Å, and one O atom has moved 0.7 Å away from it.", "H₂ is taken as no richer than at 1000 K and 1 bar, and all else is at 0 K. Steam and hydrogen's other gaseous compounds are counted only as solids at 0 K, so in a crystal that hydrogen reduces easily the true formation energy is higher. With the Fermi level less than 1.53 eV above the valence-band top its energy is below zero, so it would form until it had pushed the Fermi level back."]}, "run_times": {"this_property": ["Our DFT code, r²SCAN single point (20 atoms, 36 k-points): 11 s on 4 vCPUs (Intel Xeon 6975P-C).", "Our DFT code, HSE06 single point with band energies (20 atoms, 24 k-points, bands at 3 k-points): 95 s on 16 vCPUs (Intel Xeon).", "Our DFT code, r²SCAN single point with band energies (20 atoms, 80 k-points, bands at 4 k-points): 30 s on 4 vCPUs (Intel Xeon).", "Our DFT code, r²SCAN DFPT Γ-point phonons, permittivity and Born charges with their ground state (20 atoms, 36 k-points, further k-points of its own for the field's response): 43 s on 16 vCPUs (AMD EPYC).", "pydefect, finite-size charge corrections, 12 runs: 2 to 4 s each on 4 vCPUs, summing to 28 s.", "Its runs, timed or not, include those on the perfect crystal, and any on an element, but not those behind its hull of competing phases."]}}